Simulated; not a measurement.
{"formula": "Tl2CuPdF6", "space_group": "I4/mmm", "property": "magnetic ordering temperature, exchange couplings and magnons", "method": {"name": "r²SCAN+U (U = 3 eV on Cu) fit to collinear orders' energies, with a classical Monte Carlo", "program": "The DFT code and UppASD 6.0.2", "known_error": "Our tests had too few crystals with such spins to give its error."}, "notes": ["The couplings are from the energies of collinear orders, with the relaxed crystal held. 12 runs were made, in cells of up to 40 atoms. The k-meshes have 27 to 36 points.", "The Curie–Weiss temperature is much rougher than an ordering temperature, and can have the wrong sign where couplings compete.", "With a U the couplings and magnons may still be too strong. Classical spins order too low, which can hide that in the temperature.", "The values leave out spin–orbit coupling.", "The remaining notes are on the crystal's structure and ground state.", "r²SCAN+U can choose the wrong magnetic order, or give one to a crystal that really has none.", "Where Cu is beyond divalent, the gap and the moments can be false: r²SCAN with a U gave both to LaCuO₃, whose films are paramagnetic metals (Wang et al., arXiv:2504.07369, 2025).", "With a U, an order of the d orbitals can distort a crystal far more than it really does."], "caution": "The crystal's structure or ground state is in some doubt; see the notes after the results.", "structure": {"cell": {"a": 5.818, "c": 8.831}, "sites": [["Tl", "4d", 0, 0.5, 0.25], ["Cu", "2a", 0, 0, 0], ["Pd", "2b", 0, 0, 0.5], ["F", "4e", 0, 0, 0.2569], ["F", "8h", 0.2346, 0.2346, 0]], "relaxed_in": "r²SCAN+U (U = 3 eV on Cu)", "starting_structure": "a calculated one from the Open Quantum Materials Database"}, "values": {"neel_temperature_K": null}, "ground_state": {"method": "r²SCAN+U", "program": "dft", "energy_above_hull_meV_per_atom": 10, "magnetic_order": "antiferromagnetic"}, "notes_on_the_results": {"notes": ["Without a U, this fit gave KCuF₃ five times its measured temperature, so with spins on Cu none of the figures below is given as a value.", "They are fitted to E = −Σ J e·e over pairs of unit vectors, so a positive J favours parallel spins. There are 7 couplings, out to 7.3 Å, which take in those of longer bonds. Of the couplings, 2 are too small to tell from none, and taken as none. The fit misses the energies by 0.37 meV per spin, where those energies span 150 meV per spin. The spins are Cu 1.0 and Pd 2.0 μB, by the orders' net moments.", "The chief couplings in meV, each with the first atom's number of such neighbours and how their spins lie: Cu–Pd −34.2 (4 at 4.11 Å, opposed), +1.1 (2 at 4.42 Å, parallel), +0.23 (8 at 7.30 Å, parallel); Pd–Pd −3.1 (4 at 5.82 Å, parallel), −2.1 (8 at 6.03 Å, opposed).", "All of one atom's couplings add up to: Cu +141, Pd +145 meV. In such a sum each counts as positive where it favours this order. In the model, parallel spins lie 145 meV per spin above this order, with the structure held.", "In the model this order is stable against every small turn, so no spiral, canting or other order lies lower.", "In a classical Monte Carlo (UppASD) it orders at 353 K, against 554 K in mean field. The Curie–Weiss temperature is −502 K for these classical spins.", "Magnons, by UppASD's linear spin-wave theory without anisotropy: their band is 282 meV wide, and long waves travel at 60 km/s in the fastest direction and 27 in the slowest.", "With the same couplings, quantum spins that all had one S would have mean-field and Curie–Weiss temperatures (S + 1)/S times as large as these classical ones. But the model's moments differ in size, and if the real spins do too, no such factor holds.", "The remaining notes are on the crystal's structure and ground state.", "The crystal's relaxation began in space group Fm-3m with 10 atoms in the primitive cell, and didn't keep that symmetry.", "The crystal has moments on Pd, which has no U, and in our tests on such compounds the gap in r²SCAN+U was typically a third of HSE06's."]}, "run_times": {"this_property": ["r²SCAN+U single point, 6 runs (20 atoms, 36 k-points, spin-polarised): 24 to 40 s each on 4 vCPUs (Intel Xeon), summing to 3.2 min.", "r²SCAN+U single point, 6 runs (40 atoms, 3×3×3 k-mesh, spin-polarised): 9 to 49 s each on 16 vCPUs, summing to 3.1 min.", "UppASD, classical Heisenberg Monte Carlo temperature scan with the model's ground state and spin waves (4 spins and 40 couplings per cell, supercells of some thousands of spins): 27 s on 16 vCPUs (AMD EPYC).", "Together these used 69 vCPU-minutes."]}}